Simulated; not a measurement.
{"material": "amorphous SiO₂/largely crystalline HfO₂ with an oxide layer of 75% Nd and 25% Sr", "family": "dipole layers between amorphous silica and largely crystalline hafnia", "design": {"dopant": "Nd", "codopant": "Sr", "share": 25}, "added_cations_1e14_per_cm2": {"Nd": 5.44, "Sr": 1.81}, "method": "Learned potentials made this structure. NEP89 quenched the two films, and PET-MAD relaxed them, and then, with every mass set to 25 u, melted the middle of the stack at 5000 K, held it at 3200 K for 4.5 ps, cooled it to 1400 K in 9 ps and then to 100 K, and relaxed it. r²SCAN in our DFT code at 500 eV (PAW, Γ point, dipole correction) then relaxed it for up to 12 steps, towards 0.12 eV/Å. Atoms tagged 0 stayed where the potentials put them, and those tagged 2 moved as one body. The undoped stacks' and crystalline oxides' values were calculated beforehand in our DFT code, with the same PAW files. A threshold shift is the vacuum step of a blank, which is the same stack with a layer of HfO₂, less this stack's. The learned potential is poor for open 4f shells, so it melted La in place of Nd, and only the DFT relaxation tells the two apart. There Nd is trivalent, with its 4f electrons held in the core, so their levels are left out of the gap.", "check_against_measurements": "This method missed its check: for six elements, differences between mean shifts were 0.32 V off, where 0.25 was allowed and predicting no change gives 0.44. That supports a large change's direction, and not its size. The other quantities are unchecked. No measured shift was compared for Nd. Measured with Sr alone, in other stacks: the most negative of five caps of unknown dose (Kirsch et al., Applied Physics Letters, 2008), whose shifts were 0.25 to 0.6 V in size (Sivasubramani et al., VLSI Symposium 2007).", "limits": "There is no silicon channel, gate metal or fixed charge, and the layer was put at the interface by hand. The potentials have no explicit long-range electrostatics. PET-MAD's energies favour large dipoles more than r²SCAN's do, so it probably exaggerates differences between layers. The slab's free faces can set its gap. The melt's height is fixed by an assumed volume for each oxide, which the added thickness mostly repeats.", "note": "This is one small glass. Its step scatters from glass to glass by 0.6 to 1.2 V, depending on the layer, so only the mean of many is a prediction. A state's shares are as our DFT code divides it among the atoms, and another division would give other shares.", "caution": "Some of these results are doubtful; see the notes after them.", "zero_of_the_shifts": "The blank only adds HfO₂ to HfO₂, which should shift nothing, yet its vacuum step lies 0.26 ± 0.05 V from that of the stack with no layer, for an unknown cause. So the zero of these shifts is unsure by about that much, and those from the blank were mostly more negative than the measured ones.", "threshold_shift_of_all_cells_V": {"mean": -0.916, "standard_error": 0.079, "cells": 127, "mean_from_the_stack_with_no_layer": -0.652}, "r2SCAN": {"vacuum_step_hafnia_less_silica_eV": 0.274, "slab_gap_eV": 3.946, "highest_filled_state_shares": {"Si": 0.0, "O": 0.95, "Hf": 0.05, "Nd": 0.0, "Sr": 0.0}, "lowest_empty_state_shares": {"Si": 0.19, "O": 0.68, "Hf": 0.0, "Nd": 0.13, "Sr": 0.0}, "threshold_shift_V": -2.357, "largest_force_left_eV_per_angstrom": 0.117, "dopants": {"Nd": {"effective_coordination_number": 5.19, "oxygen_bond_angstrom": 2.374, "share_of_its_oxygens_on_Si": 0.67, "share_of_its_oxygens_on_Hf": 0.41}, "Sr": {"effective_coordination_number": 5.21, "oxygen_bond_angstrom": 2.559, "share_of_its_oxygens_on_Si": 0.36, "share_of_its_oxygens_on_Hf": 0.64}}, "Si_O_Si_bridges": 41, "oxygens_on_one_Si": 14, "O_O_bonds": 0}, "structure_from_the_learned_potentials": {"cell_angstrom": [10.5, 10.5, 29.0], "elements": "Si Si Si O O Si O Si O O O O O Si O Si O Si O O O Si O O Si O O O O O Si Si Si O Si Si O Si O O O O Si O Si O O O O O Si Si O O O Si Si O O O Si O O Si O O O O O O O O Hf O O O Hf O O O O O O O O O O O Hf Hf O O O O Hf O Hf Hf Hf Hf Hf O O O O Hf O Hf O Hf Hf O O O O Hf O O Hf O Hf Hf Hf O O Hf Hf O Hf Hf O O O O Hf O O O O O O O O O Nd O Nd O O Sr Nd O O O O Nd O O Sr O Nd O Nd", "tags": "1000001001111010101000100000111111001100000110100011111111101111011010001222122122122221111112211121212112121222112111222112211122122121112212211111111111111111111", "positions_angstrom": [[4.384, 5.988, 11.664], [4.351, 6.326, 8.674], [2.448, 8.462, 7.825], [2.838, 4.144, 5.985], [7.627, 9.33, 5.127], [5.653, 1.527, 7.574], [5.119, 0.834, 8.947], [7.677, 0.293, 5.822], [6.146, 0.677, 6.255], [8.542, 5.326, 11.979], [8.312, 1.009, 16.582], [3.82, 6.333, 10.183], [3.913, 7.045, 12.745], [7.079, 5.138, 5.928], [8.915, 10.011, 11.777], [1.261, 4.443, 6.235], [1.728, 4.087, 10.358], [0.442, 7.311, 6.176], [4.725, 9.318, 10.708], [1.574, 8.473, 6.442], [0.241, 3.421, 5.434], [9.214, 2.897, 5.75], [9.641, 2.91, 12.313], [8.537, 1.519, 5.091], [8.112, 7.9, 5.757], [5.745, 7.101, 8.516], [7.882, 7.853, 7.378], [10.353, 6.924, 7.627], [7.356, 3.211, 10.946], [0.636, 0.368, 10.796], [0.11, 7.588, 9.113], [9.69, 10.275, 10.386], [7.495, 6.434, 11.433], [0.339, 6.229, 9.959], [7.291, 6.694, 8.367], [4.309, 4.074, 6.664], [9.862, 7.771, 13.237], [8.708, 8.831, 12.896], [3.362, 9.729, 8.173], [4.557, 2.524, 6.976], [8.149, 4.062, 5.366], [8.451, 0.153, 7.24], [8.473, 1.536, 8.108], [9.657, 8.798, 9.655], [4.06, 10.22, 9.604], [7.405, 5.312, 7.519], [1.513, 8.38, 9.126], [3.285, 7.091, 7.739], [7.002, 2.208, 8.178], [9.685, 7.836, 5.323], [1.897, 10.432, 14.633], [8.819, 3.806, 11.297], [7.898, 6.652, 9.853], [5.051, 1.502, 12.904], [9.634, 3.976, 9.863], [2.171, 3.922, 11.92], [1.954, 0.806, 11.614], [8.976, 0.966, 9.544], [1.506, 4.815, 13.036], [4.376, 4.826, 8.098], [5.606, 1.947, 14.406], [5.995, 5.8, 11.53], [2.117, 2.315, 12.201], [0.53, 4.667, 9.429], [0.984, 4.418, 7.855], [3.125, 0.79, 10.467], [7.008, 2.756, 14.227], [9.368, 2.627, 7.348], [9.202, 4.048, 15.513], [7.318, 6.586, 5.193], [1.026, 5.926, 5.597], [5.529, 4.662, 5.738], [1.044, 9.994, 19.675], [3.854, 6.334, 22.086], [6.341, 1.088, 23.846], [3.854, 9.833, 22.088], [6.381, 2.586, 19.781], [6.383, 6.334, 21.889], [1.136, 6.33, 21.91], [2.572, 4.527, 20.228], [6.34, 4.585, 23.843], [3.541, 1.08, 23.906], [8.034, 6.185, 18.66], [8.781, 8.082, 23.909], [1.095, 4.58, 23.866], [6.341, 8.09, 23.839], [9.11, 2.827, 22.094], [0.008, 4.57, 20.199], [6.195, 9.741, 19.729], [1.872, 7.591, 16.886], [5.124, 8.053, 20.248], [2.606, 6.217, 18.297], [3.648, 7.314, 15.95], [6.383, 9.841, 21.885], [2.392, 6.331, 23.489], [0.198, 6.772, 17.995], [1.144, 6.108, 19.788], [5.504, 7.338, 16.511], [10.228, 1.079, 22.389], [9.124, 1.402, 18.437], [7.634, 9.832, 23.474], [5.108, 0.979, 20.198], [1.137, 9.832, 21.908], [7.524, 0.783, 19.581], [2.601, 3.341, 17.925], [2.392, 2.829, 23.489], [2.066, 9.089, 18.195], [10.225, 4.578, 22.392], [0.144, 8.001, 20.242], [7.633, 6.332, 23.476], [2.392, 9.831, 23.49], [9.11, 9.83, 22.092], [7.655, 8.341, 19.924], [10.36, 1.226, 20.249], [6.385, 2.83, 21.886], [1.334, 2.814, 19.636], [7.503, 7.831, 12.285], [5.222, 3.036, 18.224], [7.633, 2.828, 23.475], [3.541, 8.081, 23.905], [4.972, 4.583, 22.37], [3.888, 4.638, 18.746], [6.472, 6.499, 19.79], [1.138, 2.825, 21.907], [3.856, 2.832, 22.09], [9.132, 7.912, 18.583], [7.354, 9.806, 15.994], [0.138, 2.608, 18.016], [4.971, 8.085, 22.368], [4.973, 1.083, 22.369], [6.137, 8.442, 14.958], [1.096, 8.082, 23.866], [8.779, 4.578, 23.907], [6.703, 5.904, 15.777], [10.226, 8.081, 22.391], [5.461, 4.599, 20.257], [2.303, 1.048, 19.467], [1.382, 8.963, 15.152], [1.097, 1.083, 23.866], [8.783, 1.078, 23.908], [5.304, 6.099, 18.154], [9.111, 6.331, 22.097], [3.54, 4.583, 23.904], [0.957, 1.205, 14.93], [5.331, 2.593, 10.966], [0.927, 6.298, 15.472], [4.825, 9.487, 13.373], [3.436, 0.022, 15.072], [6.004, 0.49, 15.032], [3.753, 1.168, 17.352], [6.904, 3.754, 16.523], [8.486, 8.222, 16.675], [8.378, 9.76, 14.179], [4.749, 2.764, 15.482], [9.888, 9.914, 18.47], [9.193, 1.897, 14.262], [6.016, 9.242, 17.629], [2.113, 10.257, 12.882], [1.14, 3.762, 16.025], [7.905, 3.088, 18.617], [9.0, 6.32, 15.256], [3.822, 4.397, 11.868], [1.598, 7.132, 13.477]]}, "structure_after_r2SCAN": {"cell_angstrom": [10.5, 10.5, 29.0], "elements": "Si Si Si O O Si O Si O O O O O Si O Si O Si O O O Si O O Si O O O O O Si Si Si O Si Si O Si O O O O Si O Si O O O O O Si Si O O O Si Si O O O Si O O Si O O O O O O O O Hf O O O Hf O O O O O O O O O O O Hf Hf O O O O Hf O Hf Hf Hf Hf Hf O O O O Hf O Hf O Hf Hf O O O O Hf O O Hf O Hf Hf Hf O O Hf Hf O Hf Hf O O O O Hf O O O O O O O O O Nd O Nd O O Sr Nd O O O O Nd O O Sr O Nd O Nd", "tags": "1000001001111010101000100000111111001100000110100011111111101111011010001222122122122221111112211121212112121222112111222112211122122121112212211111111111111111111", "positions_angstrom": [[4.349, 5.844, 11.6], [4.351, 6.326, 8.674], [2.448, 8.462, 7.825], [2.838, 4.144, 5.985], [7.627, 9.33, 5.127], [5.653, 1.527, 7.574], [5.15, 0.813, 8.947], [7.677, 0.293, 5.822], [6.146, 0.677, 6.255], [8.469, 5.211, 12.003], [8.268, 0.579, 16.23], [3.764, 6.265, 10.151], [3.839, 6.906, 12.654], [7.079, 5.138, 5.928], [8.886, 9.979, 11.667], [1.261, 4.443, 6.235], [1.723, 3.917, 10.257], [0.442, 7.311, 6.176], [4.734, 9.222, 10.641], [1.574, 8.473, 6.442], [0.241, 3.421, 5.434], [9.214, 2.897, 5.75], [9.614, 2.771, 12.237], [8.537, 1.519, 5.091], [8.112, 7.9, 5.757], [5.745, 7.101, 8.516], [7.882, 7.853, 7.378], [10.353, 6.924, 7.627], [7.322, 3.14, 10.865], [0.653, 0.318, 10.647], [0.131, 7.545, 9.117], [9.692, 10.241, 10.304], [7.451, 6.314, 11.366], [0.395, 6.182, 9.955], [7.291, 6.694, 8.367], [4.309, 4.074, 6.664], [9.848, 7.631, 12.853], [8.677, 8.7, 12.678], [3.362, 9.729, 8.173], [4.557, 2.524, 6.976], [8.149, 4.062, 5.366], [8.451, 0.153, 7.24], [8.473, 1.536, 8.108], [9.653, 8.758, 9.587], [4.094, 10.177, 9.579], [7.405, 5.312, 7.519], [1.525, 8.354, 9.131], [3.285, 7.091, 7.739], [7.002, 2.208, 8.178], [9.685, 7.836, 5.323], [1.785, 10.102, 14.397], [8.778, 3.685, 11.266], [7.936, 6.545, 9.82], [5.001, 1.153, 12.764], [9.602, 3.971, 9.849], [2.168, 3.746, 11.812], [1.959, 0.674, 11.517], [8.98, 0.962, 9.519], [1.465, 4.669, 12.857], [4.376, 4.826, 8.098], [5.53, 1.618, 14.281], [5.954, 5.687, 11.426], [2.123, 2.158, 12.157], [0.52, 4.609, 9.424], [0.984, 4.418, 7.855], [3.153, 0.741, 10.403], [6.936, 2.39, 14.049], [9.368, 2.627, 7.348], [9.119, 3.656, 15.265], [7.318, 6.586, 5.193], [1.026, 5.926, 5.597], [5.529, 4.662, 5.738], [0.944, 9.402, 19.28], [3.794, 5.737, 21.659], [6.281, 0.491, 23.418], [3.794, 9.237, 21.661], [6.34, 1.991, 19.375], [6.323, 5.738, 21.462], [1.076, 5.733, 21.483], [2.534, 3.965, 19.815], [6.28, 3.989, 23.416], [3.482, 0.483, 23.479], [7.912, 5.607, 18.119], [8.721, 7.485, 23.482], [1.036, 3.984, 23.439], [6.281, 7.494, 23.412], [9.05, 2.23, 21.667], [-0.05, 3.999, 19.778], [6.144, 9.148, 19.336], [1.794, 7.064, 16.533], [5.057, 7.445, 19.806], [2.526, 5.582, 17.803], [3.544, 6.846, 15.537], [6.323, 9.244, 21.458], [2.333, 5.734, 23.062], [0.14, 6.191, 17.619], [1.088, 5.52, 19.377], [5.422, 6.843, 16.055], [10.168, 0.482, 21.962], [9.089, 0.891, 18.056], [7.574, 9.235, 23.046], [5.044, 0.381, 19.766], [1.078, 9.235, 21.481], [7.449, 0.187, 19.1], [2.571, 2.724, 17.562], [2.332, 2.233, 23.062], [2.027, 8.51, 17.861], [10.165, 3.982, 21.964], [0.058, 7.416, 19.825], [7.574, 5.735, 23.049], [2.332, 9.234, 23.063], [9.05, 9.233, 21.665], [7.6, 7.721, 19.493], [10.286, 0.651, 19.834], [6.325, 2.233, 21.459], [1.3, 2.234, 19.244], [7.424, 7.749, 12.126], [5.222, 2.483, 17.831], [7.573, 2.232, 23.048], [3.481, 7.484, 23.478], [4.912, 3.987, 21.943], [3.842, 4.054, 18.321], [6.402, 5.912, 19.345], [1.078, 2.229, 21.48], [3.796, 2.236, 21.663], [9.058, 7.328, 18.126], [7.277, 9.37, 15.74], [0.102, 2.09, 17.623], [4.911, 7.488, 21.94], [4.913, 0.487, 21.942], [6.053, 8.102, 14.615], [1.037, 7.486, 23.439], [8.72, 3.982, 23.48], [6.633, 5.489, 15.242], [10.166, 7.485, 21.964], [5.4, 4.034, 19.829], [2.221, 0.452, 19.108], [1.31, 8.614, 14.863], [1.037, 0.486, 23.439], [8.723, 0.481, 23.481], [5.259, 5.5, 17.656], [9.051, 5.734, 21.67], [3.48, 3.986, 23.477], [0.798, 0.842, 14.624], [5.315, 2.439, 11.018], [0.736, 5.981, 15.087], [4.711, 9.269, 13.207], [3.311, -0.282, 14.857], [5.854, 0.154, 14.944], [3.757, 0.617, 17.1], [6.876, 3.476, 16.298], [8.421, 7.698, 16.214], [8.313, 9.557, 13.977], [4.651, 2.534, 15.232], [9.806, 9.341, 18.042], [9.084, 1.554, 14.091], [5.94, 8.657, 17.271], [2.088, 9.996, 12.653], [1.084, 3.436, 15.757], [7.89, 2.569, 18.304], [8.892, 5.851, 14.697], [3.826, 4.233, 11.758], [1.512, 6.945, 13.224]]}, "notes_on_the_results": {"known_limit": "Where our DFT code holds a lanthanide's 4f shell in the core, it uses pslibrary's PAW files with an added f projector. That projector was set by agreement with VASP, so a repeat in VASP isn't wholly independent. "}, "run_times": ["melt and quench of 2 cells with the learned potential PET-MAD, 64 runs (163 atoms): 2,033 to 6,012 s each on 4 vCPUs (AMD EPYC, Intel Xeon).", "r²SCAN relaxation in our DFT code, 127 runs (163 atoms): 137 to 803 s each on 16 vCPUs (AMD EPYC, Intel Xeon).", "HSE06 single point in our DFT code, 4 runs (163 atoms): 498 to 912 s each on 16 vCPUs (AMD EPYC, Intel Xeon)."]}